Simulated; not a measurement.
{"formula": "Ca5Pt2Sn5", "space_group": "C2/m", "property": "Bader charges", "method": {"name": "r²SCAN, with Bader's analysis of the density", "program": "our DFT code", "known_error": "In our tests on over 100 crystals, our DFT code's and VASP's mean charges of an element differed by 0.01 e in the median, and by about 0.3 e at most, in perchlorates, where our DFT code's match a calculation with all the electrons."}, "notes": ["Sites are numbered by element in the order of the structure's list, and are given only where an element's atoms differ by 0.05 e or more.", "A Bader charge is not an oxidation state: in a salt it's usually smaller, and in an alloy it also counts how the atoms share the space.", "Our own script averages the atoms' charges, and gives any maximum of the density on a bond between two like atoms of a non-metal or metalloid to those atoms.", "Electrons between the atoms, as in an electride, count as an atom's unless the density has a maximum there.", "The values leave out spin–orbit coupling."], "values": {"mean_charges_e": {"Ca": 1.36, "Pt": -1.54, "Sn": -0.74}, "charges_of_unlike_sites_e": {"Ca1": 1.33, "Ca2": 1.39, "Ca3": 1.33, "Sn1": -0.86, "Sn2": -0.61, "Sn3": -0.81}, "mean_basin_volumes_Å3": {"Ca": 14.8, "Pt": 30.4, "Sn": 34.8}}, "structure": {"cell": {"a": 16.326, "b": 4.735, "c": 10.245, "beta": 128.79}, "sites": [["Ca", "2a", 0, 0, 0], ["Ca", "4i", 0.1399, 0, 0.8442], ["Ca", "4i", 0.1581, 0, 0.4907], ["Pt", "4i", 0.3417, 0, 0.9038], ["Sn", "2d", 0, 0.5, 0.5], ["Sn", "4i", 0.2498, 0, 0.2506], ["Sn", "4i", 0.4728, 0, 0.7772]], "relaxed_in": "r²SCAN", "starting_structure": "a calculated one from the Alexandria database"}, "ground_state": {"method": "r²SCAN", "program": "our DFT code", "energy_above_hull_meV_per_atom": 104, "magnetic_order": "none"}, "run_times": {"this_property": ["Our DFT code, r²SCAN single point with Bader charges (12 atoms, 288 k-points): 25 s on 16 vCPUs (Intel Xeon)."]}}